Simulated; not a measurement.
{"formula": "Ba5TeSe4", "space_group": "Immm", "property": "effective masses", "method": {"name": "r²SCAN+rVV10 without spin–orbit coupling or phonons, as the bare bands' conductivity masses, averaged over each edge's carriers at 300 K", "program": "The DFT code and BoltzTraP2 26.3.1", "known_error": "In our tests against HSE06 with spin–orbit coupling, r²SCAN's mean masses were 8% off for the electrons of 12 semiconductors and 13% off for the holes of nine, which were mostly too light."}, "notes": ["A carrier's mass is the harmonic mean over directions.", "The distance to the next band is the least at one k-point, among the states within 0.1 eV of the edge.", "Spin–orbit coupling on its heavy atoms can change the masses markedly.", "Coordinates of k are in the reciprocal axes of the conventional cell.", "The remaining notes are on the crystal's structure and ground state.", "The gap in r²SCAN+rVV10 is typically 20 to 30% too narrow, by our tests.", "With spin–orbit coupling a gap in r²SCAN+rVV10 is usually too narrow, so it needn't be nearer the real one than the gap without."], "structure": {"cell": {"a": 4.723, "b": 6.708, "c": 23.667}, "sites": [["Ba", "2a", 0, 0, 0], ["Ba", "4i", 0, 0, 0.1987], ["Ba", "4i", 0, 0, 0.3934], ["Te", "2d", 0.5, 0, 0.5], ["Se", "4j", 0.5, 0, 0.1009], ["Se", "4j", 0.5, 0, 0.2971]], "relaxed_in": "r²SCAN+rVV10", "starting_structure": "a calculated one from the Alexandria database"}, "values": {"electron_mass_mₑ": 0.43, "electron_masses_by_direction_mₑ": {"along b": 0.38, "along a": 0.43, "along c": 0.51}, "electron_density_of_states_mass_mₑ": 0.98, "effective_density_of_conduction_states_at_300_K_per_cm3": 2.4e+19, "conduction_bottom_at": "zone-boundary point k = (0.5, 0, 0.5)", "distance_to_the_next_conduction_band_eV": 0.06, "hole_mass_mₑ": 0.83, "hole_masses_by_direction_mₑ": {"along b": 0.49, "along a": 0.95, "along c": 1.9}, "hole_density_of_states_mass_mₑ": 1.4, "effective_density_of_valence_states_at_300_K_per_cm3": 4.3e+19, "valence_top_at": "Γ", "distance_to_the_next_valence_band_eV": 0.0}, "ground_state": {"method": "r²SCAN+rVV10", "program": "dft", "energy_above_hull_meV_per_atom": 14, "magnetic_order": "none"}, "run_times": {"this_property": ["r²SCAN+rVV10 single point with band energies, 6 runs (10 atoms, 25 k-points): from 9 s (bands at 59 k-points) to 25 s (bands at 320 k-points) on 16 vCPUs, summing to 1.7 min.", "BoltzTraP2, band interpolation and Boltzmann transport (10 atoms, 7 bands, 498 irreducible k-points): 24 s on 4 vCPUs (Intel Xeon).", "Together these used 29 vCPU-minutes."]}}